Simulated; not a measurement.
{"formula": "Y2Cl3", "space_group": "C2/m", "property": "electric field gradients and quadrupole couplings", "method": {"name": "r²SCAN+rVV10", "program": "dft", "known_error": "In our tests on 74 crystals, 83 quadrupole couplings of various elements lay typically 10% from the measured ones, and within 25% four times in five, though small ones can be far off."}, "notes": ["The gradients are for atoms at rest. Vzz is the tensor's principal value of largest size. A coupling is the size of eQVzz/h, for the isotope's tabulated quadrupole moment Q (Stone, IAEA, INDC(NDS)-0833, 2021). A site's number counts its element's sites in the structure's order."], "caution": "The crystal's structure or ground state is in some doubt; see the notes after the results.", "structure": {"cell": {"a": 15.031, "b": 3.829, "c": 10.038, "beta": 117.7}, "sites": [["Y", "4i", 0.0894, 0, 0.4481], ["Y", "4i", 0.3629, 0, 0.2067], ["Cl", "4i", 0.1581, 0, 0.0111], ["Cl", "4i", 0.2701, 0, 0.3824], ["Cl", "4i", 0.4508, 0, 0.7684]], "relaxed_in": "r²SCAN+rVV10", "starting_structure": "a calculated one from the Materials Project"}, "values": {"sites": {"Y1": {"Vzz_1e21_V_per_m2": -1.14, "asymmetry": 0.04}, "Y2": {"Vzz_1e21_V_per_m2": 2.1, "asymmetry": 0.73}, "Cl1": {"Vzz_1e21_V_per_m2": -3.12, "asymmetry": 0.26, "Vzz_axis": "at 56° to its shortest bond (to Y)", "isotope": "35Cl", "quadrupole_coupling_size_MHz": 6.16, "highest_NQR_line_MHz": 3.11}, "Cl2": {"Vzz_1e21_V_per_m2": 3.04, "asymmetry": 0.69, "Vzz_axis": "at 28° to its shortest bond (to Y)", "isotope": "35Cl", "quadrupole_coupling_size_MHz": 6.01, "highest_NQR_line_MHz": 3.23}, "Cl3": {"Vzz_1e21_V_per_m2": -0.58, "asymmetry": 0.28, "Vzz_axis": "at 49° to its shortest bond (to Y)", "isotope": "35Cl", "quadrupole_coupling_size_MHz": 1.15, "highest_NQR_line_MHz": 0.582}}}, "ground_state": {"method": "r²SCAN+rVV10", "program": "dft", "energy_above_hull_meV_per_atom": 0, "magnetic_order": "none"}, "notes_on_the_results": {"notes": ["By Löwdin's projections, Cl1's p orbital along the axis of Vzz holds 1.86 electrons, and the two across it 1.80 each on average; Cl2's p orbital along the axis of Vzz holds 1.78 electrons, and the two across it 1.82 each on average; Cl3's p orbital along the axis of Vzz holds 1.81 electrons, and the two across it 1.80 each on average. These counts move charge from anions to cations, so they compare only between sites with like neighbours, and to about 0.03 electron. In our tests an imbalance of under 0.2 electron followed the gradient poorly.", "The remaining notes are on the crystal's structure and ground state.", "At its size, the gap in r²SCAN+rVV10 is typically 20 to 40% too narrow, by our tests, and can be under half the real one."]}, "run_times": {"this_property": ["r²SCAN+rVV10 single point with electric field gradients (10 atoms, 200 k-points): 11 s on 16 vCPUs (AMD EPYC).", "r²SCAN+rVV10 single point (10 atoms, 200 k-points): 10 s on 16 vCPUs (AMD EPYC).", "Together these used 5.6 vCPU-minutes."]}}